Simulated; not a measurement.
{"formula": "YbAgGe", "space_group": "P-62m", "property": "a calculation that gave no result", "of": "relaxed structure and ground state", "method": {"name": "LAK", "program": "VASP 6.6.1", "in_general": "The crystal is relaxed with density functional theory in VASP, a plane-wave PAW code, using LAK, a meta-GGA functional, with spin. DFT starts from a learned potential's guess (PET-MAD or PET-OMat) where that lies near the starting structure, and from the starting structure too where the guess goes far. A few collinear magnetic orders are tried wherever a moment survives, and the relaxation keeps the starting symmetry unless such an order lowers it. All this is at 0 K, for perfectly ordered crystals, without zero-point energy, spin–orbit coupling, a Hubbard U or long-range dispersion forces. VASP gives the energies, forces and stresses, and our own optimiser moves the atoms and the cell, with the stress corrected for the finite cutoff."}, "notes": ["Its times may leave out other runs that it had begun."], "structure": {"relaxed_in": null, "starting_structure": "a measured one from the Crystallography Open Database", "before_relaxation": {"space_group": "P-62m", "cell": {"a": 7.052, "c": 4.139}, "sites": [["Yb", "3f", 0.4184, 0, 0], ["Ag", "3g", 0.7499, 0, 0.5], ["Ge", "1a", 0, 0, 0], ["Ge", "2d", "1/3", "2/3", 0.5]]}}, "notes_on_the_results": {"notes": ["The electrons settled in another state when the bands were calculated."]}, "run_times": {"this_calculation": ["VASP, LAK single point, 4 runs (9 atoms, light settings): from 7.0 min (200 k-points) to 35 min (200 k-points, spin-polarised) on 4 vCPUs, summing to 88 min.", "VASP, LAK single point, 12 runs (spin-polarised): from 19 min (18 atoms, 100 k-points, light settings) to 5.7 h (18 atoms, 144 k-points, light settings) on 16 vCPUs, summing to 33 h.", "The learned potential PET-OMat, finite-difference Hessian to precondition DFT's relaxation, 4 runs: from 9 s to 11 s (both of those: 9 atoms) on 4 vCPUs (AMD EPYC), summing to 40 s.", "VASP, LAK relaxation, 3 runs (spin-polarised): from 2.4 h (9 atoms, 360 k-points, 4 steps) to 5.7 h (18 atoms, 100 k-points, 6 steps) on 16 vCPUs, summing to 11 h.", "VASP, LAK relaxation (9 atoms, 360 k-points, spin-polarised, 16 steps): 8.9 h on 32 vCPUs (AMD EPYC).", "VASP, LAK single point, unfinished, 2 runs (18 atoms, spin-polarised): 6.0 h (144 k-points, light settings) and 6.0 h (180 k-points) on 16 vCPUs (AMD EPYC).", "VASP, LAK relaxation, unfinished (18 atoms, 100 k-points, spin-polarised): 6.0 h on 16 vCPUs (AMD EPYC).", "VASP, LAK single point with band energies, 2 runs (9 atoms, 360 k-points, bands at 78 k-points, spin-polarised): 1.9 to 2.2 h each on 16 vCPUs (AMD EPYC).", "Together these used 1346 vCPU-hours."]}}